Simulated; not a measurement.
{"formula": "Cm6WO12", "space_group": "R-3", "property": "relaxed structure and formation energy", "method": {"name": "r²SCAN", "program": "dft", "known_error": "On compounds of Pa to Cm in our tests, with or without rVV10, it missed over 50 measured formation enthalpies by 0.07 to 0.08 eV per atom and 147 volumes by 2.2% on average."}, "notes": ["DFT took every step of the relaxation. No distortion of lower symmetry was looked for, except any that an order of spins or orbitals brings, so the crystal may be unstable against one.", "The values with spin–orbit coupling rest on a further run, with no atom moved and the spins started along c. All the others leave it out. With Pa to Cm we haven't tested the coupling's effect on the formation energy against measurement, and it can differ much between functionals and between programs.", "The hull is built from a list of measured and predicted phases of these elements, in the same method. Most of those were relaxed by a learned potential and then loosely by DFT, which in a few left the potential's cell as it was.", "In our tests the cohesive energies of 22 transition metals missed by 0.4 eV per atom on average, and a compound carries its elements' errors in proportion.", "In our tests the cohesive energies of Th to Cm missed by up to 1 eV per atom.", "The density takes Cm's mass number as 247.", "A label such as O1 counts that element's sites, in the structure's order.", "Our list of phases has no other structure of this formula, so none was compared.", "Nearly all the compounds of Cm from which the hull is built are copies of like elements' compounds, so a missing competing phase is likelier than usual.", "Curium has no stable isotope, so this crystal is radioactive.", "The gap in r²SCAN is typically 20 to 30% too narrow, by our tests.", "With spin–orbit coupling a gap in r²SCAN is usually too narrow, so it needn't be nearer the real one than the gap without.", "r²SCAN can choose the wrong magnetic order, or give one to a crystal that really has none."], "structure": {"cell": {"a": 10.066, "c": 9.625}, "sites": [["Cm", "18f", 0.0464, 0.2571, 0.6457], ["W", "3a", 0, 0, 0], ["O", "18f", 0.0369, 0.2243, 0.4021], ["O", "18f", 0.0382, 0.1781, 0.8906]], "relaxed_in": "r²SCAN", "before_relaxation": {"source": "a guess, made by putting other elements into another crystal's structure, with its cell estimated from like compounds, by learned potentials and a fit to DFT's volumes", "space_group": "R-3", "cell": {"a": 10.08, "c": 9.651}, "sites": [["Cm", "18f", 0.0433, 0.2549, 0.644], ["W", "3a", 0, 0, 0], ["O", "18f", 0.0345, 0.2246, 0.4022], ["O", "18f", 0.0369, 0.1803, 0.8896]]}}, "values": {"formation_energy_eV_per_atom": -3.338, "energy_above_hull_meV_per_atom": 0, "cohesive_energy_eV_per_atom": 6.75, "band_gap_eV": 2.06, "gap_is_direct": false, "least_direct_gap_eV": 2.12, "density_g_per_cm3": 10.96, "volume_Å3_per_atom": 14.82, "magnetic_order": "antiferromagnetic", "kind_of_order_is_decided_in_this_method": true, "net_moment_μB_per_formula_unit": 0.0, "formation_energy_with_spin_orbit_eV_per_atom": -3.315, "band_gap_with_spin_orbit_eV": 1.57, "dimensions_of_bonding": 3, "is_polar": false, "nearest_neighbours_Å": {"W–O": 1.94, "Cm–O": 2.27}, "neighbours": {"Cm": "7 O at 2.27 to 2.73 Å", "W": "6 O at 1.94 Å [WO₆ octahedron, angles 87 to 93°]", "O1": "4 Cm (1 at 2.27, 2 at 2.33 and 1 at 2.36 Å)", "O2": "1 W at 1.94 Å and 3 Cm (1 at 2.48, 1 at 2.51 and 1 at 2.73 Å)"}, "shortest_distances_of_other_pairs_Å": {"Cm–W": 3.67, "Cm–Cm": 3.68}, "lowest_mixture_of_other_formulas": [{"formula": "Cm2O3", "space_group": "Ia-3", "share_of_atoms": 0.526, "formation_energy_eV_per_atom": -3.499, "structure_is_by_analogy": true}, {"formula": "Cm2WO6", "space_group": "C2/c", "share_of_atoms": 0.474, "formation_energy_eV_per_atom": -3.13, "structure_is_by_analogy": true}], "energy_above_that_mixture_meV_per_atom": -14}, "notes_on_the_results": {"notes": ["Through its 7 O, Cm shares edges with 8 Cm and 1 W, and corners with 2 Cm and 1 W. Through its 6 O, W shares edges with 6 Cm, and corners with 6 Cm.", "The formation energy is relative to antiferromagnetic distorted double hcp Cm, bcc W and O₂ molecules.", "The relaxed crystal is itself among the listed phases, one built by analogy with a form of Gd₆WO₁₂.", "The band gap is indirect, from a point near k = (0, 0, 0.52) to the zone-boundary point k = (0.5, 0.5, 0). The least direct gap lies at a point near k = (0, 0, 0.82). Here k is in the reciprocal axes of the conventional cell."]}, "run_times": {"relaxation_and_ground_state": ["r²SCAN single point, 4 runs (19 atoms, spin-polarised): from 39 s (54 k-points) to 85 s (54 k-points, light settings) on 4 vCPUs, summing to 4.4 min.", "r²SCAN single point, 15 runs (spin-polarised): from 18 s (38 atoms, 3×3×3 k-mesh, light settings) to 81 s (19 atoms, 160 k-points) on 16 vCPUs, summing to 9.8 min.", "r²SCAN relaxation (19 atoms, 54 k-points, spin-polarised, 8 steps): 90 s on 16 vCPUs (Intel Xeon).", "r²SCAN single point with band energies, 2 runs (19 atoms, 160 k-points, spin-polarised): 1.8 min (bands at 28 k-points) and 2.0 min (bands at 47 k-points) on 16 vCPUs (Intel Xeon).", "r²SCAN single point with band energies (19 atoms, 3×3×3 k-mesh, bands at 11 k-points, spin-polarised): 45 s on 4 vCPUs (AMD EPYC).", "r²SCAN+SOC single point with band energies, 2 runs (19 atoms, 3×3×3 k-mesh): 2.5 min (bands at 11 k-points) and 21 min (with a search for the band edges over many further k-points) on 16 vCPUs (Intel Xeon).", "Together these used 11 vCPU-hours."]}}